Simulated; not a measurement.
{"material": "amorphous Si₂₃Te₇₇", "family": "selector and phase-change alloys", "design": {"base": "Te", "second": "Si", "second_percent": 23, "third": null, "third_percent": 0, "fourth": null, "fourth_percent": 0}, "nominal_atomic_percent": {"Si": 23.0, "Te": 77.0}, "method": "One cell of this glass, which learned potentials quenched from the melt and DFT then relaxed. One cell's values scatter about the glass's. The melts were cooled under a load, which was chosen to bring six trial glasses near their measured densities. So fast a quench leaves more disorder than a real glass has, and the composition may really crystallise or unmix. VASP then calculated the cells in r²SCAN+rVV10 at one k-point, without spin. A cell counts as relaxed if no force is over 0.15 eV/Å. A learned potential proposes how the ions follow a strain or a field, and directions in which it slides are pinned. That can leave one cell's modulus a fifth too high. The moduli are Voigt's averages, an upper bound. Neighbours are counted within 0.4 Å of the sum of their covalent radii but not across four-membered rings, and their means are over the atoms. The mean bond length averages each kind of bond's median. The formation energy is from the elements' crystals and molecules, whose runs had their own cutoff and k-meshes, with no correction. The electrons' responses are plain r²SCAN's. The spectrum is of independent electrons on a finer mesh, with the empty bands raised by HSE06's shift. Tauc's line is fitted where α is 100,000 to 400,000 per cm. The index is at 1550 nm, from that spectrum alone. The index leaves out the defects' absorption, below the Tauc gap or under 0.25 eV in r²SCAN. A nearly gapless cell's index can be a fifth from the others'.", "check_against_measurements": {"summary": "Against measurements on chalcogenide films and glasses, this method's mean error, and its root-mean-square error in a change, were: density 3% low and 4% (32 cases, and 1 with no value); Young's modulus 14% low and 20% (32 cases); index 7% high and 11% (18 cases); dielectric constant κ 4% high and 24% (8 cases, and 2 with no value); Tauc gap 22% low and 29% (27 cases). Over amorphous materials of all sorts, they were 1% high and 2% for 50 bond lengths, and 1% high and 13% for 53 coordination numbers. Between like materials the Tauc gap did no better than predicting no change. There were too few cases to judge dielectric constant κ. No formation energy or thermal conductivity was compared.", "properties": {"density": {"bar": "met", "least_change_taken_as_resolved": "10%"}, "Young's modulus": {"bar": "missed, with an error in a change of 20%, against a bar of 13% and 44% for predicting no change", "least_change_taken_as_resolved": "22%"}, "refractive index": {"bar": "missed, with an error in a change of 11%, against a bar of 3.5% and 22% for predicting no change", "least_change_taken_as_resolved": "13%"}, "mean bond length": {"bar": "missed, with an error in a change of 2.7% among films, against a bar of 2% and 22% for predicting no change", "least_change_taken_as_resolved": "4%"}, "mean coordination number": {"bar": "missed, with an error in a change of 13% (15% among films), against a bar of 10% and 69% for predicting no change", "least_change_taken_as_resolved": "17%"}}, "failed": {"Tauc gap, between like materials": "an error in a change of 29%, against a bar of 9% and 24% for predicting no change"}}, "atoms_in_the_cell": {"Si": 23, "Te": 77}, "density_g_per_cm3": 4.796, "youngs_modulus_gpa": 17.7, "mean_coordination": 2.46, "mean_bond_length_angstrom": 2.604, "formation_energy_ev_per_atom": 0.051, "bulk_modulus_gpa": 14.158, "shear_modulus_gpa": 6.852, "failures": [], "structure_from_the_learned_potential": {"cubic_cell_side_angstrom": 15.307, "positions_angstrom": {"Si": [[6.517, 11.84, 6.381], [11.116, 4.184, 10.328], [4.458, 15.017, 2.343], [6.683, 11.827, 12.812], [4.845, 7.867, 4.964], [15.162, 2.094, 12.66], [0.55, 8.151, 13.985], [14.143, 3.039, 3.994], [9.886, 10.075, 12.076], [2.885, 3.01, 10.719], [8.068, 4.835, 15.265], [1.434, 0.931, 3.08], [7.284, 1.452, 0.671], [9.89, 13.509, 6.477], [8.301, 15.043, 7.275], [12.094, 8.125, 9.852], [2.952, 11.107, 12.099], [11.653, 3.042, 13.963], [13.216, 12.04, 7.023], [3.873, 7.024, 14.878], [2.439, 0.744, 5.209], [1.248, 9.599, 0.357], [9.219, 2.741, 7.776]], "Te": [[5.406, 6.776, 12.887], [4.428, 11.607, 4.921], [7.971, 1.559, 13.597], [14.546, 15.198, 13.71], [8.361, 1.726, 5.652], [12.738, 10.373, 5.135], [8.132, 3.414, 2.02], [0.202, 8.682, 2.469], [13.425, 7.52, 14.337], [14.083, 3.79, 14.212], [1.208, 7.291, 6.229], [2.229, 3.086, 1.933], [0.056, 4.764, 2.665], [1.677, 5.936, 14.4], [11.706, 3.614, 4.07], [9.88, 8.148, 8.698], [6.277, 4.092, 13.614], [12.298, 10.132, 11.412], [10.309, 5.254, 14.114], [4.76, 1.356, 0.485], [8.621, 11.924, 4.969], [5.39, 2.657, 8.267], [5.244, 10.062, 11.65], [6.214, 5.751, 5.051], [8.828, 12.297, 11.525], [12.009, 12.517, 14.732], [5.969, 9.635, 3.606], [14.223, 13.472, 11.587], [11.131, 12.453, 8.398], [8.948, 0.864, 9.427], [10.299, 14.572, 13.95], [4.931, 5.766, 1.516], [6.1, 13.156, 1.921], [8.87, 6.445, 5.31], [3.052, 12.157, 9.81], [1.959, 13.863, 6.362], [8.681, 8.083, 11.176], [8.653, 4.535, 10.842], [1.011, 4.483, 9.896], [2.806, 6.779, 3.951], [12.311, 6.329, 4.23], [3.535, 0.931, 9.514], [11.438, 2.009, 11.67], [7.805, 4.818, 8.196], [9.611, 9.336, 14.505], [13.715, 11.9, 3.064], [1.23, 9.249, 11.752], [4.886, 4.541, 10.31], [2.187, 3.013, 6.267], [14.259, 0.829, 2.789], [11.275, 1.237, 0.385], [14.856, 10.951, 8.604], [11.458, 13.203, 2.16], [8.15, 14.939, 2.228], [11.527, 3.743, 7.874], [9.99, 6.984, 2.766], [12.742, 5.975, 11.094], [14.114, 14.201, 6.072], [7.293, 7.135, 0.841], [2.162, 14.099, 1.977], [3.018, 6.296, 8.144], [6.208, 13.826, 7.92], [2.345, 2.32, 13.068], [13.138, 9.355, 1.146], [4.896, 0.725, 4.609], [0.311, 11.787, 14.971], [3.748, 9.49, 0.139], [4.007, 8.961, 7.178], [14.604, 2.284, 10.203], [14.768, 2.89, 6.44], [0.751, 13.844, 9.541], [6.644, 9.74, 7.792], [13.694, 8.417, 7.933], [7.551, 11.1, 15.125], [2.887, 12.856, 13.928], [11.47, 14.82, 5.02], [5.498, 13.96, 12.866]]}}, "structure_relaxed_by_dft": {"cubic_cell_side_angstrom": 15.363, "positions_angstrom": {"Si": [[6.589, 11.828, 6.529], [11.162, 4.196, 10.433], [4.489, 15.125, 2.354], [6.693, 11.852, 12.821], [4.909, 7.825, 4.97], [15.197, 2.126, 12.701], [0.56, 8.269, 14.077], [14.169, 3.047, 3.96], [9.893, 10.126, 12.056], [2.799, 3.046, 10.665], [8.11, 4.866, 15.347], [1.455, 0.977, 3.071], [7.311, 1.432, 0.691], [9.96, 13.622, 6.524], [8.342, 15.116, 7.317], [12.168, 8.144, 9.902], [2.957, 11.191, 12.116], [11.705, 3.01, 14.077], [13.22, 12.066, 6.962], [3.898, 7.084, 14.984], [2.438, 0.76, 5.209], [1.24, 9.654, 0.446], [9.226, 2.819, 7.808]], "Te": [[5.459, 6.839, 12.99], [4.537, 11.583, 5.008], [8.097, 1.496, 13.688], [14.626, 15.25, 13.712], [8.378, 1.752, 5.69], [12.496, 10.548, 5.041], [8.119, 3.406, 2.035], [0.182, 8.621, 2.512], [13.479, 7.653, 14.376], [14.124, 3.777, 14.315], [1.305, 7.389, 6.22], [2.182, 3.124, 1.863], [0.03, 4.809, 2.67], [1.673, 6.034, 14.503], [11.725, 3.598, 4.061], [9.976, 8.158, 8.724], [6.323, 4.188, 13.653], [12.327, 10.211, 11.401], [10.412, 5.228, 14.308], [4.791, 1.359, 0.442], [8.689, 11.946, 5.115], [5.409, 2.584, 8.265], [5.23, 10.056, 11.726], [6.264, 5.698, 5.156], [8.804, 12.349, 11.491], [12.122, 12.385, 14.645], [6.077, 9.625, 3.683], [14.267, 13.544, 11.565], [11.24, 12.598, 8.442], [8.937, 0.928, 9.454], [10.172, 14.555, 14.138], [4.947, 5.768, 1.555], [6.064, 13.21, 1.901], [8.913, 6.414, 5.334], [3.029, 12.139, 9.779], [1.961, 13.93, 6.341], [8.765, 8.062, 11.21], [8.677, 4.484, 10.927], [0.915, 4.546, 9.9], [2.846, 6.771, 3.938], [12.33, 6.306, 4.285], [3.416, 0.953, 9.463], [11.474, 2.005, 11.77], [7.83, 4.894, 8.305], [9.592, 9.431, 14.486], [13.877, 11.907, 3.054], [1.152, 9.396, 11.847], [4.902, 4.482, 10.253], [2.176, 3.039, 6.243], [14.331, 0.864, 2.696], [11.301, 1.153, 0.438], [14.914, 10.93, 8.472], [11.714, 13.229, 1.905], [8.116, 14.983, 2.3], [11.582, 3.746, 7.975], [10.059, 6.974, 2.801], [12.774, 6.02, 11.209], [14.155, 14.225, 5.972], [7.321, 7.132, 0.961], [2.186, 14.211, 1.943], [3.084, 6.31, 8.141], [6.306, 13.831, 8.05], [2.333, 2.368, 13.044], [13.17, 9.367, 1.227], [4.903, 0.854, 4.603], [0.373, 11.918, 15.328], [3.747, 9.519, 0.297], [4.017, 8.932, 7.187], [14.626, 2.328, 10.241], [14.805, 2.853, 6.38], [0.739, 13.869, 9.509], [6.687, 9.7, 7.905], [13.812, 8.353, 8.007], [7.572, 11.225, 15.144], [3.008, 12.978, 13.922], [11.498, 14.912, 5.001], [5.456, 13.985, 12.757]]}}, "run_times": ["melt and quench on a learned NEP in LAMMPS, and an anneal on PET-MAD-S 1.6, 6 runs (100 atoms): 969 to 1,276 s each on 4 vCPUs (AMD EPYC).", "r²SCAN+rVV10 relaxation in VASP, 6 runs (100 atoms): 548 to 1,956 s each on 16 vCPUs (AMD EPYC, Intel Xeon).", "r²SCAN response to a field in VASP, 3 runs (100 atoms): 1,210 to 14,522 s each on 16 vCPUs (AMD EPYC, Intel Xeon).", "r²SCAN+rVV10 force constants in VASP, 3 runs (100 atoms): 489 to 636 s each on 16 vCPUs (AMD EPYC, Intel Xeon).", "r²SCAN+rVV10 elastic constants in VASP, 6 runs (100 atoms): 700 to 1,552 s each on 16 vCPUs (AMD EPYC, Intel Xeon).", "HSE06 levels in VASP, 4 runs (100 atoms): 135 to 230 s each on 16 vCPUs (AMD EPYC, Intel Xeon).", "r²SCAN optical spectrum in VASP, 4 runs (100 atoms): 522 to 887 s each on 16 vCPUs (AMD EPYC).", "r²SCAN response to a field in VASP, with no result: 117 s on 16 vCPUs (AMD EPYC)."]}